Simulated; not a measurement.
{"formula": "TiNbMnRh", "space_group": "P4mm", "property": "magnetic ground state among collinear orders", "method": {"name": "r²SCAN", "program": "dft", "known_error": "On metals of V to Ni other than oxides and halides in our tests, it told rightly whether a magnet has a net moment or is an antiferromagnet in 82 of 96, made strong magnets' net moments 14% too large on average, and gave moments to 13 of 22 that have no magnetic order. Its competing phases and elements may have used any of our builds. Put on one zero, their energies agreed within 0.13 meV per atom in nine of ten, but about one magnetic run in fifty ended in another state."}, "notes": ["The moments are spins alone, and a site's is that within a sphere whose radius is about 0.4 of its atom's shortest bond.", "Plain r²SCAN's moments in the antiferromagnetic metals that we tested were about right where the measured ones are large, but 1 to 2 μB too high where those are about 2 μB or less. Plain r²SCAN also gives moments, small or large, to many metals that have no magnetic order."], "caution": "Some of these results are doubtful; see the notes after them.", "structure": {"cell": {"a": 2.935, "c": 7.099}, "sites": [["Ti", "1a", 0, 0, 0], ["Nb", "1a", 0, 0, 0.5043], ["Mn", "1b", 0.5, 0.5, 0.2355], ["Rh", "1b", 0.5, 0.5, 0.7765]], "relaxed_in": "r²SCAN", "starting_structure": "a calculated one from the Alexandria database"}, "values": {"magnetic_order": "antiferromagnetic", "kind_of_order_is_decided_in_this_method": true, "net_moment_μB_per_formula_unit": 0.0, "site_moments_μB": {"Ti": [0.67, -0.67], "Nb": [0.26, -0.26], "Mn": [3.18, -3.18], "Rh": [0.09, -0.09]}, "list_of_orders": [{"order": "the ground state's order (spins opposed in none of the Mn–Mn pairs at 2.93 Å and all at 7.15 Å)", "energy_meV_per_magnetic_atom": -17.9}, {"order": "parallel spins on Mn with Ti opposed", "energy_meV_per_magnetic_atom": 0}, {"order": "spins opposed in half of the Mn–Mn pairs at 2.93 Å and all at 7.15 Å", "energy_meV_per_magnetic_atom": 363}, {"order": "spins opposed in all of the Mn–Mn pairs at 2.93 Å and all at 7.15 Å", "energy_meV_per_magnetic_atom": 441}]}, "ground_state": {"method": "r²SCAN", "program": "dft", "energy_above_hull_meV_per_atom": 89}, "notes_on_the_results": {"notes": ["By their coarse meshes of k-points, the list's energies can be several meV off.", "Spins are parallel out to 6.56 Å, and opposed in all of the Mn–Mn pairs at 7.10 Å and in all at 7.68 Å. The spins form alternating (001) layers, 7.1 Å apart.", "This is the lowest state found from 21 collinear starts. The list's distances and energies, per Mn, are from rougher runs with fewer k-points, on one structure close to the final one. With the two compared states relaxed and with the full k-points, this state lies 25 meV per Mn below the state whose large Mn spins are parallel. The list leaves out further states, from +473 up."]}}